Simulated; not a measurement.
{"formula": "YScMg2Ag4", "space_group": "R-3m", "property": "surface energy and work function", "of": {"face": "(0 0 0 1)", "terminations": ["half a plane of Ag, with Mg at 0.91 Å beneath it as cut", "half a plane of Ag, with Y at 1.13 Å beneath it as cut"]}, "method": {"name": "r²SCAN on a slab", "program": "dft", "known_error": "In our r²SCAN tests, work functions were 0.2 eV too low on average and up to 0.7 (37 faces of 16 crystals), and five elements' mean surface energies within 21% of measurement; compounds' are untested."}, "notes": ["The surface stress is rough: in our test on one face of a metal, it went from 0.8 to 1.9 N/m with the mesh and the thickness.", "The cut leaves half of one plane on each side, and a face that ends in a whole plane can have very different values.", "The cut breaks 14.9 Mg–Ag (2.93 to 3.17 Å), 14.9 Y–Mg (3.45 Å), 12.4 Y–Ag (3.00 to 3.05 Å), 7.5 Ag–Ag (3.38 Å) and 2.5 Sc–Ag (2.85 Å) bonds per nm², for the two new faces together.", "The slab's two sides differ, so its energy and stress are their means, and any pair of numbers is in the order of the terminations.", "The slab is bare and stoichiometric. A learned potential (PET-OMat) chose its cut and starting positions, from which r²SCAN relaxed it, with its middle held. A reconstruction may have been missed, and no other thickness was tried."], "values": {"mean_surface_energy_J_per_m2": 1.15, "work_function_eV": [3.61, 3.18], "mean_tensile_surface_stress_averaged_over_directions_N_per_m": 1.1, "outer_atoms_move_out_from_slab_middle_A": [{"Ag": -0.25}, {"Ag": -0.57}]}, "structure": {"cell": {"a": 4.816, "c": 23.899}, "sites": [["Y", "3a", 0, 0, 0], ["Sc", "3b", 0, 0, 0.5], ["Mg", "6c", 0, 0, 0.2478], ["Ag", "6c", 0, 0, 0.1278], ["Ag", "6c", 0, 0, 0.3806]], "relaxed_in": "r²SCAN", "starting_structure": "a calculated one from the Alexandria database", "slab": {"atoms": 32, "thickness_A": 15.9, "surface_cell": {"a": 4.82, "b": 8.34, "gamma": 90.0}}}, "ground_state": {"method": "r²SCAN", "program": "dft", "energy_above_hull_meV_per_atom": 4, "magnetic_order": "none"}, "notes_on_the_results": {"notes": ["Another cut of this face gives 1.14 J/m², as the mean of its two sides."]}, "run_times": {"this_property": ["The learned potential PET-OMat, first guess at the structure, which DFT may not use (8 atoms): 8 s on 4 vCPUs (AMD EPYC).", "The learned potential PET-OMat, screening and relaxations of candidate slabs, 3 runs (at most 112 atoms): from 22 s (1 face) to 2.2 min (15 faces) on 16 vCPUs, summing to 3.5 min.", "r²SCAN relaxation in a fixed cell, 5 runs (cell with vacuum): from 29 s (16 atoms, 64 k-points, 4 steps) to 3.4 min (48 atoms, 24 k-points, 6 steps) on 16 vCPUs, summing to 7.2 min.", "r²SCAN single point, 10 runs: from 11 s (16 atoms, 144 k-points, cell with vacuum) to 1.8 min (40 atoms, 48 k-points, cell with vacuum) on 16 vCPUs, summing to 9.5 min.", "Together these used 5.4 vCPU-hours.", "These runs were for 5 cuts of its faces together."]}}